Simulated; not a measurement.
{"series": "Capture at the levels of F_O–Ti_Hf in monoclinic HfO₂", "what_changes": "the charge", "about": "These values are gathered from the members' own records, and the series may have further members that aren't given here. A pair of members is compared in the methods that have both. The methods disagree on it if two put it in opposite orders, each by more than any stated margin, and it's otherwise too close to tell if one is within that margin. Signs are counted likewise. A percentage is null where the mean size is within the margin. Agreement between methods doesn't show that they're right.", "quantities": [{"quantity": "the level above the valence band, in eV", "methods_and_checks": ["DFT, in supercells of 120 to 224 sites, with the screened hybrid HSE06, r²SCAN with 1/ε∞ of exact exchange (DD-r²SCAN), the middle-range hybrid HISS and plain r²SCAN. Each has its own band edges and its own curves, along the line between the two charges' minima. A small v is a vacancy. HSE06's levels passed their lab check, missing 55 measured ones, mostly in Si, Ge and GaN, by 0.13 eV on average (10% of the gap), while HISS's and r²SCAN's failed it. HSE06's differences within a host missed by 0.14 eV, nearly their own mean size, its only three in oxides were about 0.4 eV too shallow, and no gate oxide or silicon nitride was checked."], "members": [{"member": "(+1/0)", "note": "It lies on site 2 of O's 2 kinds (3 Hf at a mean 2.08 Å in the crystal). Its own record has further notes.", "HSE06": 3.35, "DD-r²SCAN": 3.65, "HISS": 3.5, "r²SCAN": 2.94}, {"member": "(0/-1)", "note": "It lies on site 2 of O's 2 kinds (3 Hf at a mean 2.08 Å in the crystal).", "HSE06": 4.94, "DD-r²SCAN": 5.28, "HISS": 5.46, "r²SCAN": 4.11}], "agreement": {"margin": 0.03, "all methods": {"on_each_member's_sign": {"agree": 2, "disagree": 0}, "on_each_pair's_order": {"disagree": 0}}, "DD-r²SCAN against HSE06": {"on_each_member's_sign": {"agree": 2, "disagree": 0}, "on_each_pair's_order": {"disagree": 0}, "mean_difference": 0.32, "mean_absolute_difference_as_percent_of_the_mean_size": 7.7, "mean_absolute_difference_in_changes_between_members_as_percent_of_their_mean_size": 2.5}, "HISS against HSE06": {"on_each_member's_sign": {"agree": 2, "disagree": 0}, "on_each_pair's_order": {"disagree": 0}, "mean_difference": 0.335, "mean_absolute_difference_as_percent_of_the_mean_size": 8.1, "mean_absolute_difference_in_changes_between_members_as_percent_of_their_mean_size": 23.3}, "r²SCAN against HSE06": {"on_each_member's_sign": {"agree": 2, "disagree": 0}, "on_each_pair's_order": {"disagree": 0}, "mean_difference": -0.62, "mean_absolute_difference_as_percent_of_the_mean_size": 15.0, "mean_absolute_difference_in_changes_between_members_as_percent_of_their_mean_size": 26.4}}}, {"quantity": "the mean of the two charges' relaxation energies, in eV", "methods_and_checks": ["DFT, in supercells of 120 to 224 sites, with the screened hybrid HSE06, r²SCAN with 1/ε∞ of exact exchange (DD-r²SCAN), the middle-range hybrid HISS and plain r²SCAN. Each has its own band edges and its own curves, along the line between the two charges' minima. A small v is a vacancy. These missed their lab check: 20 in HSE06, mostly in GaN, were too large by 0.17 eV on average (53% of their mean), as an offset and not a factor, though changes within a host were good to 28%."], "members": [{"member": "(+1/0)", "note": "It lies on site 2 of O's 2 kinds (3 Hf at a mean 2.08 Å in the crystal). Its own record has further notes.", "HSE06": 1.09, "DD-r²SCAN": 1.14, "HISS": 1.2, "r²SCAN": 0.96}, {"member": "(0/-1)", "note": "It lies on site 2 of O's 2 kinds (3 Hf at a mean 2.08 Å in the crystal). r²SCAN's rests on an extended curve.", "HSE06": 0.94, "HISS": 1.07, "r²SCAN": 0.75}]}, {"quantity": "the classical barrier to capturing an electron, in eV, where the level is in the gap and the curves give one under 2.5", "methods_and_checks": ["DFT, in supercells of 120 to 224 sites, with the screened hybrid HSE06, r²SCAN with 1/ε∞ of exact exchange (DD-r²SCAN), the middle-range hybrid HISS and plain r²SCAN. Each has its own band edges and its own curves, along the line between the two charges' minima. A small v is a vacancy. These missed their lab check: half of 16 in HSE06 were 0.12 to 2.3 eV where the measured activation energy is under 0.09, so a high one doesn't show that the real capture is slow."], "members": [{"member": "(+1/0)", "note": "It lies on site 2 of O's 2 kinds (3 Hf at a mean 2.08 Å in the crystal). Its own record has further notes. r²SCAN's rests on an extended curve."}, {"member": "(0/-1)", "note": "It lies on site 2 of O's 2 kinds (3 Hf at a mean 2.08 Å in the crystal). DD-r²SCAN's, HISS's and r²SCAN's rest on an extended curve.", "HSE06": 0.01, "DD-r²SCAN": 0.03, "HISS": 0.0, "r²SCAN": 0.02}]}]}